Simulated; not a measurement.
{"formula": "LaRhAl11", "space_group": "C2/m", "property": "relaxed structure and formation energy", "method": {"name": "r²SCAN", "program": "dft", "known_error": "On alloys and other crystals with few anions or none in our tests, it missed measured formation enthalpies by 0.05 eV per atom and volumes by 1.5% on average. Its competing phases and elements may have used any of our builds. Put on one zero, their energies agreed within 0.13 meV per atom in nine of ten, but about one magnetic run in fifty ended in another state."}, "notes": ["A learned potential took the relaxation's first steps, and DFT finished it. No distortion of lower symmetry was looked for, except any that an order of spins or orbitals brings, so the crystal may be unstable against one.", "The hull is built from a list of measured and predicted phases of these elements, in the same method. Most of those were relaxed by a learned potential and then loosely by DFT, which in a few left the potential's cell as it was.", "In our tests the cohesive energies of 22 transition metals missed by 0.4 eV per atom on average, and a compound carries its elements' errors in proportion.", "The states at the Fermi level are averaged over about 0.1 eV.", "A label such as Al1 counts that element's sites, in the structure's order.", "The formation energy is relative to double hcp La, fcc Rh and fcc Al.", "Our list of phases has no other structure of this formula, so none was compared."], "values": {"formation_energy_eV_per_atom": -0.345, "energy_above_hull_meV_per_atom": 35, "cohesive_energy_eV_per_atom": 4.1, "band_gap_eV": 0.0, "states_at_fermi_level_per_eV_per_atom": 0.37, "unenhanced_sommerfeld_coefficient_mJ_per_K2_per_mol_of_atoms": 0.87, "density_g_per_cm3": 4.01, "volume_Å3_per_atom": 17.15, "magnetic_order": "none", "dimensions_of_bonding": 3, "is_polar": false, "nearest_neighbours_Å": {"Al–Al": 2.59, "Rh–Al": 2.59, "La–Al": 3.3}, "neighbours": {"La": "18 Al at 3.30 to 3.62 Å and 2 Rh at 3.65 Å", "Rh": "10 Al (2 at 2.59, 4 at 2.61 and 4 at 2.74 Å) and 2 La at 3.65 Å [icosahedron]", "Al1": "2 Rh at 2.59 Å, 8 Al (4 at 2.66 and 4 at 2.75 Å) and 2 La at 3.62 Å [icosahedron]", "Al2": "10 Al at 2.59 to 2.94 Å and 2 La at 3.42 Å [icosahedron]", "Al3": "1 Rh at 2.61 Å, 9 Al at 2.66 to 3.16 Å and 2 La at 3.34 and 3.35 Å [distorted icosahedron]", "Al4": "12 Al at 2.69 to 3.23 Å, 1 Rh at 2.74 Å and 1 La at 3.30 Å"}, "lowest_mixture_of_other_formulas": [{"formula": "LaRh2Al10", "space_group": "Cmcm", "share_of_atoms": 0.5, "formation_energy_eV_per_atom": -0.61, "structure_is_by_analogy": true}, {"formula": "Al", "share_of_atoms": 0.321}, {"formula": "La3Al11", "space_group": "Immm", "share_of_atoms": 0.179, "formation_energy_eV_per_atom": -0.414, "structure_is_from": "the Materials Project"}], "energy_above_that_mixture_meV_per_atom": 35}, "structure": {"cell": {"a": 5.178, "b": 12.679, "c": 7.238, "beta": 110.25}, "sites": [["La", "2a", 0, 0, 0], ["Rh", "2d", 0, 0.5, 0.5], ["Al", "2c", 0, 0, 0.5], ["Al", "4e", 0.25, 0.25, 0], ["Al", "8j", 0.1114, 0.3892, 0.2329], ["Al", "8j", 0.1833, 0.1754, 0.3595]], "relaxed_in": "r²SCAN", "before_relaxation": {"source": "a calculated one from the Alexandria database", "space_group": "C2/m", "cell": {"a": 5.213, "b": 12.729, "c": 7.284, "beta": 109.4}, "sites": [["La", "2a", 0, 0, 0], ["Rh", "2d", 0, 0.5, 0.5], ["Al", "2c", 0, 0, 0.5], ["Al", "4e", 0.25, 0.25, 0], ["Al", "8j", 0.1113, 0.3896, 0.2317], ["Al", "8j", 0.1832, 0.1753, 0.3593]]}}, "notes_on_the_results": {"notes": ["The relaxed crystal is itself among the listed phases, one from Alexandria.", "No moments survive from a start with parallel spins."]}, "run_times": {"relaxation_and_ground_state": ["The learned potential PET-MAD, first guess at the structure, which DFT may not use (13 atoms): 10 s on 4 vCPUs (Intel Xeon).", "r²SCAN single point, 2 runs (13 atoms): 10 s (160 k-points, light settings) and 14 s (48 k-points, spin-polarised) on 4 vCPUs (AMD EPYC).", "r²SCAN single point, 2 runs (13 atoms): 8 s (450 k-points) and 9 s (160 k-points, spin-polarised, light settings) on 16 vCPUs (AMD EPYC).", "r²SCAN relaxation, 2 runs (13 atoms): 14 s (450 k-points, 5 steps) and 15 s (192 k-points, 7 steps) on 16 vCPUs (AMD EPYC).", "r²SCAN single point with band energies (13 atoms, 240 k-points, bands at 330 k-points): 13 s on 16 vCPUs (AMD EPYC).", "Together these used 18 vCPU-minutes."]}}